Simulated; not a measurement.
{"formula": "KLi4AlO4", "space_group": "P2_1/c", "property": "elastic stiffness", "method": {"name": "r²SCAN, from the stresses under strains of about 1% with the atoms relaxed, at 0 K", "program": "dft", "known_error": "In our tests of r²SCAN on semiconductors and insulators without moments, the bulk modulus was typically 6% from the measured one (167 crystals), and the shear modulus 4%, mostly too high (57)."}, "notes": ["The constants are the independent ones, in Voigt's notation, with x along a and y in the plane of a and b.", "The first three moduli are a polycrystal's, as Hill's means of Reuss's and Voigt's bounds, and they give the sound speeds and the Debye temperature. The hydrostatic bulk modulus is a single crystal's, in the limit of zero pressure. The minimum conductivity is Cahill's estimate of what vibrations alone would carry in the same solid fully disordered, at high temperature, and isn't the crystal's.", "An elastically stable crystal can still have unstable vibrations.", "The remaining notes are on the crystal's structure and ground state.", "The gap in r²SCAN is typically 20 to 30% too narrow, by our tests."], "structure": {"cell": {"a": 5.514, "b": 15.331, "c": 10.985, "beta": 109.67}, "sites": [["K", "4e", 0.0489, 0.073, 0.1673], ["K", "4e", 0.4062, 0.7026, 0.2733], ["Li", "4e", 0.0607, 0.5772, 0.0427], ["Li", "4e", 0.0884, 0.6231, 0.7712], ["Li", "4e", 0.1073, 0.7389, 0.4777], ["Li", "4e", 0.2144, 0.1613, 0.6261], ["Li", "4e", 0.3113, 0.5205, 0.9232], ["Li", "4e", 0.328, 0.6205, 0.6276], ["Li", "4e", 0.3587, 0.0661, 0.9772], ["Li", "4e", 0.4718, 0.1535, 0.4924], ["Al", "4e", 0.1899, 0.2268, 0.8799], ["Al", "4e", 0.3841, 0.0165, 0.7033], ["O", "4e", 0.038, 0.1341, 0.9211], ["O", "4e", 0.0485, 0.0366, 0.6394], ["O", "4e", 0.0661, 0.2371, 0.7091], ["O", "4e", 0.0982, 0.1814, 0.4497], ["O", "4e", 0.4414, 0.5639, 0.1017], ["O", "4e", 0.4498, 0.6099, 0.8251], ["O", "4e", 0.4706, 0.7157, 0.5515], ["O", "4e", 0.4981, 0.0031, 0.1314]], "relaxed_in": "r²SCAN", "starting_structure": "a calculated one from the Materials Project"}, "values": {"bulk_modulus_GPa": 68.2, "shear_modulus_GPa": 42.4, "young_modulus_GPa": 105, "poisson_ratio": 0.24, "elastically_stable": true, "elastic_constants_GPa": {"C11": 154, "C12": 38.1, "C13": 41.4, "C22": 79.9, "C23": 53.8, "C33": 136, "C44": 50.4, "C55": 47.8, "C66": 48.1, "C15": -0.2, "C25": 5.7, "C35": -8.8, "C46": 4.0}, "density_g_per_cm3": 2.4, "hydrostatic_bulk_modulus_GPa": 65.5, "bulk_modulus_bounds_GPa": [65.5, 70.8], "shear_modulus_bounds_GPa": [39.7, 45.1], "universal_anisotropy_index": 0.76, "bulk_over_shear_modulus": 1.61, "young_moduli_along_x_y_z_GPa": [134, 53.7, 94.9], "linear_compressibilities_along_x_y_z_per_TPa": [3.52, 9.1, 2.64], "longitudinal_sound_speed_km_per_s": 7.21, "transverse_sound_speed_km_per_s": 4.2, "mean_sound_speed_km_per_s": 4.66, "debye_temperature_K": 626, "minimum_lattice_thermal_conductivity_W_per_m_K": 1.8}, "ground_state": {"method": "r²SCAN", "program": "dft", "energy_above_hull_meV_per_atom": 3, "magnetic_order": "none"}, "run_times": {"this_property": ["r²SCAN relaxation in a fixed cell for the elastic constants, 9 runs (80 atoms, 24 k-points): from 32 s (2 steps) to 67 s (6 steps) on 16 vCPUs, summing to 7.4 min."]}}